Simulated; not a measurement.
{"formula": "Zr6Ni20P13", "space_group": "P-6", "property": "relaxed structure and formation energy", "method": {"name": "r²SCAN", "program": "dft", "known_error": "On compounds other than oxides and halides in our tests, it missed measured formation enthalpies by 0.06 eV per atom and volumes by 1.6% on average. Its competing phases and elements may have used any of our builds. Put on one zero, their energies agreed within 0.13 meV per atom in nine of ten, but about one magnetic run in fifty ended in another state."}, "notes": ["A learned potential took the relaxation's first steps, and DFT finished it. No distortion of lower symmetry was looked for, except any that an order of spins or orbitals brings, so the crystal may be unstable against one.", "The hull is built from a list of measured and predicted phases of these elements, in the same method. Most of those were relaxed by a learned potential and then loosely by DFT, which in a few left the potential's cell as it was.", "In our tests the cohesive energies of 22 transition metals missed by 0.4 eV per atom on average, and a compound carries its elements' errors in proportion.", "The states at the Fermi level are averaged over about 0.1 eV.", "A label such as Zr1 counts that element's sites, in the structure's order.", "The formation energy is relative to ω-Zr (lower in r²SCAN than its usual form), ferromagnetic fcc Ni and black P (measured enthalpies usually start from red P or else from white P, which lies higher).", "Our list of phases has no other structure of this formula, so none was compared."], "values": {"formation_energy_eV_per_atom": -0.939, "energy_above_hull_meV_per_atom": 0, "cohesive_energy_eV_per_atom": 5.33, "band_gap_eV": 0.0, "states_at_fermi_level_per_eV_per_atom": 0.46, "unenhanced_sommerfeld_coefficient_mJ_per_K2_per_mol_of_atoms": 1.09, "density_g_per_cm3": 7.31, "volume_Å3_per_atom": 12.36, "magnetic_order": "none", "dimensions_of_bonding": 3, "is_polar": false, "nearest_neighbours_Å": {"Ni–P": 2.13, "Zr–P": 2.76}, "neighbours": {"Zr1": "6 P (2 at 2.77, 2 at 2.79 and 2 at 2.83 Å), 10 Ni at 2.81 to 3.13 Å and 4 Zr (2 at 3.62 and 2 at 3.73 Å) [ZrP₆ trigonal prism; 2 more P at 3.68 to 3.70 Å]", "Zr2": "6 P (2 at 2.76, 2 at 2.79 and 2 at 2.83 Å), 9 Ni at 2.81 to 3.05 Å and 4 Zr (2 at 3.62 and 2 at 3.71 Å) [ZrP₆ trigonal prism; 2 more P at 3.69 to 3.71 Å]", "Ni1 and Ni2": "3 P at 2.14 to 2.15 Å and 6 Zr at 2.81 Å [NiP₃ trigonal plane]", "Ni3 and Ni6": "4 P at 2.21 to 2.27 Å, 4 Ni at 2.58 to 2.60 Å and 4 Zr at 2.97 to 3.05 Å [NiP₄ tetrahedron]", "Ni4 and Ni7": "4 P at 2.18 to 2.32 Å, 5 Ni at 2.48 to 2.74 Å and 3 Zr at 2.90 to 3.13 Å [NiP₄ tetrahedron, angles 103 to 114°]", "Ni5": "4 P (1 at 2.13, 1 at 2.20 and 2 at 2.29 Å), 7 Ni at 2.48 to 2.69 Å and 1 Zr at 2.99 Å [NiP₄ tetrahedron, angles 98 to 115°]", "Ni8": "5 P (1 at 2.25, 2 at 2.49 and 2 at 2.53 Å) and 7 Ni at 2.62 to 2.74 Å", "P1": "9 Ni (3 at 2.13 and 6 at 2.49 Å)", "P2 and P4": "5 Ni at 2.14 to 2.27 Å and 4 Zr at 2.79 to 2.83 Å", "P3": "7 Ni at 2.18 to 2.53 Å and 2 Zr at 2.76 Å", "P5": "7 Ni at 2.21 to 2.32 Å and 2 Zr at 2.77 Å"}, "lowest_mixture_of_other_formulas": [{"formula": "Zr2Ni12P7", "space_group": "P-6", "share_of_atoms": 0.441, "formation_energy_eV_per_atom": -0.78, "structure_is_from": "the Materials Project"}, {"formula": "Zr2Ni3P3", "space_group": "Pnma", "share_of_atoms": 0.298, "formation_energy_eV_per_atom": -1.135, "structure_is_from": "the Materials Project"}, {"formula": "ZrNi4P2", "space_group": "P4_2/mnm", "share_of_atoms": 0.261, "formation_energy_eV_per_atom": -0.846, "structure_is_from": "the Materials Project"}], "energy_above_that_mixture_meV_per_atom": -36}, "measured": ["Measured at an unlisted temperature: a = 12.485 Å and c = 3.622 Å (Guérin et al., Materials Research Bulletin 19, 1257, 1984; COD 1534804). The relaxed volume is 1.4% smaller. In the measured cell, the relaxed fractional coordinates put every atom within 0.07 Å of its measured place.", "Measured: volume 12.54 Å³/atom (diffraction)."], "structure": {"cell": {"a": 12.396, "c": 3.623}, "sites": [["Zr", "3j", 0.14, 0.5246, 0], ["Zr", "3k", 0.1926, 0.1421, 0.5], ["Ni", "1a", 0, 0, 0], ["Ni", "1d", "1/3", "2/3", 0.5], ["Ni", "3j", 0.1053, 0.7515, 0], ["Ni", "3j", 0.3428, 0.0891, 0], ["Ni", "3j", 0.562, 0.1349, 0], ["Ni", "3k", 0.0811, 0.3123, 0.5], ["Ni", "3k", 0.4155, 0.4051, 0.5], ["Ni", "3k", 0.5078, 0.2554, 0.5], ["P", "1e", "2/3", "1/3", 0], ["P", "3j", 0.0528, 0.1938, 0], ["P", "3j", 0.38, 0.2808, 0], ["P", "3k", 0.1933, 0.72, 0.5], ["P", "3k", 0.4344, 0.0489, 0.5]], "relaxed_in": "r²SCAN", "before_relaxation": {"source": "a measured one from the Crystallography Open Database", "space_group": "P-6", "cell": {"a": 12.485, "c": 3.622}, "sites": [["Zr", "3j", 0.1406, 0.5273, 0], ["Zr", "3k", 0.1935, 0.1445, 0.5], ["Ni", "1a", 0, 0, 0], ["Ni", "1d", "1/3", "2/3", 0.5], ["Ni", "3j", 0.1081, 0.7534, 0], ["Ni", "3j", 0.3411, 0.086, 0], ["Ni", "3j", 0.5599, 0.1321, 0], ["Ni", "3k", 0.0807, 0.315, 0.5], ["Ni", "3k", 0.4145, 0.4049, 0.5], ["Ni", "3k", 0.5044, 0.2544, 0.5], ["P", "1e", "2/3", "1/3", 0], ["P", "3j", 0.0537, 0.1943, 0], ["P", "3j", 0.3833, 0.285, 0], ["P", "3k", 0.1946, 0.7206, 0.5], ["P", "3k", 0.4355, 0.0443, 0.5]]}}, "notes_on_the_results": {"notes": ["Through its 6 P, each Zr shares faces with 2 Zr, edges with 2 Zr and 10 Ni, and corners with 4 Zr (Zr–P–Zr 135°) and 14 Ni. Through its 3 to 5 P, each Ni shares edges with 1 to 6 Zr and 0 to 11 Ni, and corners with 0 to 6 Zr and 10 to 12 Ni (Ni–P–Ni 103 to 145°).", "The relaxed crystal is itself among the listed phases, one from the Materials Project, and the Materials Project or the COD lists a sample in its space group.", "No lower state came from starting with parallel or opposed spins."]}, "run_times": {"relaxation_and_ground_state": ["The learned potential PET-OMat, first guess at the structure, which DFT may not use (39 atoms): 10 s on 4 vCPUs (Intel Xeon).", "r²SCAN single point, 11 runs (39 atoms): from 87 s (28 k-points, spin-polarised) to 4.9 min (90 k-points, spin-polarised, light settings) on 4 vCPUs, summing to 32 min.", "r²SCAN single point, 4 runs (spin-polarised, light settings): from 36 s (39 atoms, 90 k-points) to 2.0 min (78 atoms, 45 k-points) on 16 vCPUs, summing to 4.2 min.", "r²SCAN single point (39 atoms, 90 k-points, spin-polarised, light settings): 5 s on one H100 GPU.", "r²SCAN relaxation (39 atoms, 90 k-points, 5 steps): 60 s on 16 vCPUs (AMD EPYC).", "r²SCAN single point with band energies (39 atoms, 176 k-points, bands at 76 k-points): 5 s on one H100 GPU.", "Together these used 3.5 vCPU-hours and 10 s of an H100."]}}